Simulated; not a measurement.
{"formula": "BaCu(SO4)2", "space_group": "P-1", "property": "altermagnetism and spin splitting", "method": {"name": "r²SCAN+U (U = 3 eV on Cu)", "program": "dft", "known_error": "Its classing of a given order agreed with a second analysis for all 137 antiferromagnets in our tests, so it is as sure as the calculated order and structure."}, "notes": ["These values belong to the calculated collinear order, which may well not be the real one, and another order would have others.", "In the calculated order, spins are opposed in all of the Cu–Cu pairs at 4.78 Å and in none at 4.90 Å. The real crystal's pattern can be another.", "The remaining notes are on the crystal's structure and ground state.", "In our tests on ten oxides and oxychlorides of divalent Cu, the gap in r²SCAN with a U missed measured ones by 0.4 eV on average, and was from 1.0 too narrow to 0.4 too wide.", "r²SCAN+U can choose the wrong magnetic order, or give one to a crystal that really has none.", "With a U, an order of the d orbitals can distort a crystal far more than it really does."], "caution": "The crystal's structure or ground state is in some doubt; see the notes after the results.", "values": {"is_altermagnet": false, "largest_spin_moment_within_a_sphere_μB": 0.78}, "structure": {"cell": {"a": 4.776, "b": 4.896, "c": 7.843, "alpha": 88.21, "beta": 72.61, "gamma": 61.64}, "sites": [["Ba", "1a", 0, 0, 0], ["Cu", "1g", 0, 0.5, 0.5], ["S", "2i", 0.4972, 0.2596, 0.7282], ["O", "2i", 0.1756, 0.7417, 0.3343], ["O", "2i", 0.2431, 0.5175, 0.6621], ["O", "2i", 0.3731, 0.3271, 0.9286], ["O", "2i", 0.4622, 0.0458, 0.3212]], "relaxed_in": "r²SCAN+U (U = 3 eV on Cu)", "starting_structure": "a calculated one from the Alexandria database"}, "ground_state": {"method": "r²SCAN+U", "program": "dft", "energy_above_hull_meV_per_atom": 27, "magnetic_order": "antiferromagnetic", "kind_of_order_is_decided_in_this_method": false}, "notes_on_the_results": {"notes": ["It isn't an altermagnet, since a translation takes one spin's atoms to the other's, which makes the two spins' bands the same at every k-point. None of the orders that were searched is one.", "The remaining notes are on the crystal's structure and ground state.", "The crystal's relaxation began in space group R-3 with 12 atoms in the primitive cell, and didn't keep that symmetry.", "The magnetic order is undecided, since the lowest states are too close to rank with confidence.", "The gap depends on the order: in r²SCAN+U and on the same k-points, another state, with a net moment of 1.0 μB per formula unit, has a gap that is 0.11 eV narrower."]}}